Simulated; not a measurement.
{"fragment": "CH2OH", "formula": "CH3O", "face": "γ-TiAl(110)", "about": "Part of a network of reactions for the thermal atomic layer deposition of TiAl on itself. The slab was cut from the crystal at rev-vdW-DF2's lattice (a = 2.808, c = 4.064 Å), and is 8.4 Å thick, with its lowest 57% of atoms held and Al outermost. Its indices are those of the usual four-atom cell, whose a is √2 times that one. In rev-vdW-DF2 it had the lowest surface energy, by only 1 to 3%, of 8 endings of 5 low-index faces that aren't polar, each in its smallest cell, at chemical potentials midway between those of the film's equilibria with its two neighbouring solids. In rev-vdW-DF2's tests of this slab with Cl, CO and an adatom, a finer k-mesh than the energies' moved an energy of adsorption by up to 0.02 eV (1.3%), a wider cell (where the site was the same) by 0.02 eV (1.4%), and more held layers by 0.09 eV (6.0%), where the percentages are of those energies' mean size. The film is taken to be this form of the crystal, though it may grow in another, or be amorphous. The clean slab has no moment in rev-vdW-DF2, but r²SCAN+rVV10 has a magnetic state that is 5 meV an atom lower, which isn't used.", "method": "Plane-wave PAW DFT. rev-vdW-DF2 made the structures and vibrations, from starts that learned potentials proposed, and r²SCAN+rVV10, optB88-vdW and RPBE are single points on those structures. optB88-vdW is close kin to rev-vdW-DF2, so their agreement shows little, and RPBE has no dispersion, so it binds large fragments too weakly. A star marks what is adsorbed. Each fragment is alone in its cell on a clean face, where a film that grows is crowded and rough. Energies are electronic, with no zero-point energy unless they say so. The slab is Al48Ti36, with its lowest 48 atoms held, in a cell of 1.37 nm² by 25 Å, with a dipole correction. Its k-mesh is 2×2 shifted for structures and 3×3 for energies, which are extrapolated from a Gaussian smearing of 0.2 eV. Each energy had a search for lower electronic states. rev-vdW-DF2's also tested for a magnet, and the other methods have spin only where it found one. Free molecules and solids were relaxed in rev-vdW-DF2 too, in cells and meshes of their own, and each method has one cutoff for them and the slab. Atoms count as bonded within 1.22 times the sum of their covalent radii plus 0.1 Å, and hollows of different stacking aren't told apart. Wavenumbers are with the slab held still, so by the reduced mass the stretch of a bond to one of its atoms is too low, by up to about half where that atom is much the lighter.", "search": "The learned potential PET-MAD relaxed 40 starts, which were made by docking it at random sites. It then tried 16 changes to the lowest. Another learned potential relaxed 96 more starts. DFT relaxed 2 of the proposed structures.", "known_errors": ["Against 9 binding energies of H, O and small molecules on Ru, Rh and Ir, derived from measurements, the mean absolute error was 0.33 eV (29% of the mean size) in rev-vdW-DF2, 0.49 (43%) in r²SCAN+rVV10, 0.33 (29%) in optB88-vdW and 0.29 (25%) in RPBE. In rev-vdW-DF2, all of them were too strong. RPBE's error is mostly that of NH₃ and two alkanes, which it binds too weakly or not at all. In rev-vdW-DF2, 7 differences between them of over 0.2 eV (0.61 on average) were 25% off, and 100% had the right sign. So rev-vdW-DF2 missed our pass mark (0.2 eV and 25%, with differences under 50% off and 85% right in sign). Trends between faces are barely tested. No measured case had a halogen, a precursor or a large ligand, or was on Mo or a compound.", "A random 75 early fragments were searched again, about three times as hard and from another seed. In rev-vdW-DF2 that found a state over 0.1 eV lower (3% of a mean formation energy) in 6 of them, by at most 0.8 eV. The larger ones among them had had about 50 to 65 starts on PET-MAD, where later ones have 112."], "first_starts_that_became_something_else_on_PET-MAD": {"CH2* + OH*": 3}, "formation_energy_eV": {"reaction": "CH4(g) + H2O(g) → CH2OH* + 1.5 H2(g)", "rev-vdW-DF2": 1.09, "r²SCAN+rVV10": 1.17, "optB88-vdW": 0.99, "RPBE": 1.65, "range": "0.66 eV, 54% of their mean size (0.18 eV without RPBE)", "signs": "agree"}, "in_rev-vdW-DF2": {"bonded": "C to 1 Al; O to 1 Al", "bonds_to_the_slab_Å": {"C1–Al(s)": [2.05], "O4–Al(s)": [1.95]}, "own_bonds_Å": {"C1–H2": 1.1, "C1–H3": 1.1, "C1–O4": 1.51, "O4–H5": 0.98}, "bader_charge_e": -0.86, "bader_charges_e": {"C1": -0.23, "H2": 0.01, "H3": 0.01, "O4": -1.22, "H5": 0.57}, "work_function_eV": {"clean": 4.29, "with_it": 3.88}, "largest_move_of_a_slab_atom_Å": 0.19, "structure_Å": "C1 0.00 0.00 2.07; H2 0.99 0.20 2.52; H3 -0.79 0.31 2.77; O4 -0.12 -1.50 1.93; H5 0.35 -1.97 2.64; Al(s) -0.13 0.79 0.18; Al(s) -0.13 -2.11 0.08"}, "run_times": ["a search for a fragment's poses with the learned potential PET-MAD (89 atoms): 320 s on 16 vCPUs (Intel Xeon).", "relaxations with a learned potential, and not DFT (89 atoms): 14 s on one shared H100.", "rev-vdW-DF2 relaxation of a slab, 3 runs (84 to 89 atoms): 24 to 137 s each on 16 vCPUs (AMD EPYC, Intel Xeon).", "rev-vdW-DF2 single point on a slab, with a search for lower electronic states, 3 runs (84 to 89 atoms): 22 to 407 s each on 16 vCPUs (AMD EPYC).", "r²SCAN+rVV10 single point on a slab, with a search for lower electronic states, 2 runs (84 to 89 atoms): 85 to 109 s each on 16 vCPUs (AMD EPYC).", "optB88-vdW single point on a slab, with a search for lower electronic states, 2 runs (84 to 89 atoms): 35 to 129 s each on 16 vCPUs (AMD EPYC, Intel Xeon).", "RPBE single point on a slab, with a search for lower electronic states, 2 runs (84 to 89 atoms): 26 to 61 s each on 16 vCPUs (AMD EPYC).", "rev-vdW-DF2 force constants of an adsorbate by finite differences in the DFT code (89 atoms): 1,306 s on 16 vCPUs (Intel Xeon)."]}